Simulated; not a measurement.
{"formula": "Sc5Ru4Ir", "space_group": "P4/mmm", "property": "Mössbauer parameters", "of": {"nucleus": "99Ru"}, "method": {"name": "r²SCAN", "program": "dft", "known_error": "In our tests its isomer shifts missed 11 measured ones by 0.06 mm/s on average, of a range of 1.9."}, "notes": ["The parameters are for atoms at rest. Velocities are for the γ ray of 89.4 keV. The coupling is eQVzz, for the excited level's tabulated quadrupole moment Q of +231 mb (Stone, IAEA, INDC(NDS)-0833, 2021). A site's number counts its element's sites in the structure's order.", "The isomer shift is against Ru metal, from the density at the nucleus by a straight line that is fitted to the measured shifts of 11 sites. Four of those are complex ions, which we calculated in salts of our own choice. We haven't compared this nucleus's calculated couplings with measured ones.", "Spin–orbit coupling is left out, which can move the gradients at and beside Ir. In our tests it moved some heavy elements' by next to nothing, and Bi's in Bi₂Se₃ by over half."], "caution": "Some of these results are doubtful; see the notes after them.", "values": {"sites": {"Ru1": {"isomer_shift_mm_per_s": -0.12, "quadrupole_coupling_mm_per_s": -0.05, "Vzz_1e21_V_per_m2": -0.68, "asymmetry": 0, "Vzz_axis": "along c"}, "Ru2": {"isomer_shift_mm_per_s": -0.12, "quadrupole_coupling_mm_per_s": 0.06}}, "mean_isomer_shift_mm_per_s": -0.12}, "structure": {"cell": {"a": 3.194, "c": 15.986}, "sites": [["Sc", "1a", 0, 0, 0], ["Sc", "2g", 0, 0, 0.1993], ["Sc", "2g", 0, 0, 0.3979], ["Ru", "2h", 0.5, 0.5, 0.1002], ["Ru", "2h", 0.5, 0.5, 0.3], ["Ir", "1d", 0.5, 0.5, 0.5]], "relaxed_in": "r²SCAN", "starting_structure": "a calculated one from the Alexandria database"}, "ground_state": {"method": "r²SCAN", "program": "dft", "energy_above_hull_meV_per_atom": 10, "magnetic_order": "none"}, "notes_on_the_results": {"notes": ["At Ru1, a coarser mesh of k-points changes the quadrupole coupling by 0.01 mm/s.", "At Ru2, a coarser mesh of k-points changes the quadrupole coupling by 0.02 mm/s.", "So its gradient, in 10²¹ V/m², isn't given as a value: Vzz = +0.82 along c and η = 0.", "By Löwdin's projections, Ru1's d orbitals hold 7.63 electrons, and dxy + dx²−y² − (dxz + dyz)/2 − dz² is 0.00, with z along the axis of Vzz; Ru2's d orbitals hold 7.63 electrons, and dxy + dx²−y² − (dxz + dyz)/2 − dz² is +0.02, with z along the axis of Vzz. These counts move charge from anions to cations, so they compare only between sites with like neighbours, and to about 0.03 electron. A positive imbalance makes Vzz more positive, but uneven p orbitals, which aren't counted, often outweigh it."]}, "run_times": {"this_property": ["r²SCAN single point with electric field gradients (10 atoms, 2,592 k-points): 13 s on 16 vCPUs (AMD EPYC).", "r²SCAN single point with electric field gradients (10 atoms, 1,176 k-points): 15 s on 4 vCPUs (AMD EPYC).", "r²SCAN single point (10 atoms, 512 k-points): 13 s on 4 vCPUs (AMD EPYC).", "Together these used 5.3 vCPU-minutes."]}}